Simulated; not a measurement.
{"formula": "Nb10Si6C", "space_group": "P-31m", "property": "surface energy and work function", "of": {"face": "(0 0 0 1)", "terminations": ["2 Nb, with Nb3Si3 at 1.30 Å beneath it as cut", "Nb3Si3, with Nb2C at 1.32 Å beneath it as cut"]}, "method": {"name": "r²SCAN on a slab", "program": "dft", "known_error": "In our r²SCAN tests, work functions were 0.2 eV too low on average and up to 0.7 (37 faces of 16 crystals), and five elements' mean surface energies within 21% of measurement; compounds' are untested."}, "notes": ["The surface stress is rough: in our test on one face of a metal, it went from 0.8 to 1.9 N/m with the mesh and the thickness.", "The cut breaks 28.2 Nb–Nb (2.62 to 3.25 Å) and 24.2 Nb–Si (2.64 to 2.87 Å) bonds per nm², for the two new faces together.", "The slab's two sides differ, so its energy and stress are their means, and any pair of numbers is in the order of the terminations.", "The slab is bare and stoichiometric. A learned potential (PET-OMat) chose its cut and starting positions, from which r²SCAN relaxed it, with its middle held. A reconstruction may have been missed, and no other thickness was tried."], "values": {"mean_surface_energy_J_per_m2": 2.19, "work_function_eV": [3.1, 4.29], "mean_tensile_surface_stress_averaged_over_directions_N_per_m": 1.7, "outer_atoms_move_out_from_slab_middle_A": [{"Nb": -0.04}, {"Nb": -0.23, "Si": -0.03}]}, "structure": {"cell": {"a": 7.566, "c": 5.248}, "sites": [["Nb", "2c", "1/3", "2/3", 0], ["Nb", "2d", "1/3", "2/3", 0.5], ["Nb", "6k", 0.2415, 0, 0.2441], ["Si", "6k", 0.3998, 0, 0.7412], ["C", "1a", 0, 0, 0]], "relaxed_in": "r²SCAN", "starting_structure": "a guess, made by putting other elements into another crystal's structure, and relaxing or resizing it with learned potentials", "slab": {"atoms": 34, "thickness_A": 10.5, "surface_cell": {"a": 7.57, "b": 7.57, "gamma": 120.0}}}, "ground_state": {"method": "r²SCAN", "program": "dft", "energy_above_hull_meV_per_atom": 0, "magnetic_order": "none"}, "notes_on_the_results": {"notes": ["Another cut of this face gives 2.12 J/m²."]}, "run_times": {"this_property": ["The learned potential PET-OMat, first guess at the structure, which DFT may not use (17 atoms): 13 s on 4 vCPUs (AMD EPYC).", "The learned potential PET-OMat, screening and relaxations of candidate slabs, 3 runs (at most 112 atoms): from 65 s (1 face) to 3.7 min (13 faces) on 16 vCPUs (AMD EPYC), summing to 6.4 min.", "r²SCAN relaxation in a fixed cell, 4 runs (cell with vacuum): from 12 s (34 atoms, 25 k-points, 6 steps) to 67 s (51 atoms, 20 k-points, 7 steps) on 16 vCPUs (AMD EPYC), summing to 2.2 min.", "r²SCAN single point, 7 runs: from 14 s (17 atoms, 832 k-points) to 62 s (51 atoms, 48 k-points, cell with vacuum) on 16 vCPUs (AMD EPYC), summing to 4.3 min.", "Together these used 3.5 vCPU-hours.", "These runs were for 4 cuts of its faces together."]}}